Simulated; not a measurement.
{"formula": "ScTiFeSi2", "space_group": "C2/m", "property": "relaxed structure and formation energy", "method": {"name": "r²SCAN", "program": "dft", "known_error": "On magnetic metals in our tests, it missed measured formation enthalpies by 0.08 eV per atom and volumes by 2% on average. Its competing phases and elements may have used any of our builds. Put on one zero, their energies agreed within 0.13 meV per atom in nine of ten, but about one magnetic run in fifty ended in another state."}, "notes": ["A learned potential took the relaxation's first steps, and DFT finished it. No distortion of lower symmetry was looked for, except any that an order of spins or orbitals brings, so the crystal may be unstable against one.", "The hull is built from a list of measured and predicted phases of these elements, in the same method. Most of those were relaxed by a learned potential and then loosely by DFT, which in a few left the potential's cell as it was.", "In our tests the cohesive energies of 22 transition metals missed by 0.4 eV per atom on average, and a compound carries its elements' errors in proportion.", "The states at the Fermi level are averaged over about 0.1 eV.", "A label such as Si1 counts that element's sites, in the structure's order.", "Our list of phases has no other structure of this formula, so none was compared.", "r²SCAN puts the magnetic metals Cr, Fe and Co too low in energy beside many of their compounds, so one that has been made can seem unstable, most of all where that element is among its competing phases. In our tests, the formation energies of CoSb, Co₂P, Zr₂Co, HfCo₂, FeGe, FeSi and Cr₃Si lay about 0.1 to 0.2 eV per atom above measured ones, but those of Pt's alloys with Cr or Fe (CrPt₃, FePt, FePt₃ and Fe₃Pt) lay about as far below.", "r²SCAN can give a metal moments that are too large, or that the real one lacks, and can choose the wrong order."], "structure": {"cell": {"a": 9.524, "b": 3.915, "c": 9.31, "beta": 119.56}, "sites": [["Sc", "4i", 0.0061, 0, 0.1786], ["Ti", "4i", 0.1768, 0, 0.5982], ["Fe", "4i", 0.2795, 0, 0.1293], ["Si", "4i", 0.3495, 0, 0.9251], ["Si", "4i", 0.4795, 0, 0.6174]], "relaxed_in": "r²SCAN", "before_relaxation": {"source": "a calculated one from the Open Quantum Materials Database", "space_group": "C2/m", "cell": {"a": 9.529, "b": 3.906, "c": 9.286, "beta": 119.59}, "sites": [["Sc", "4i", 0.0083, 0, 0.1788], ["Ti", "4i", 0.1766, 0, 0.6001], ["Fe", "4i", 0.2782, 0, 0.1285], ["Si", "4i", 0.3485, 0, 0.9248], ["Si", "4i", 0.4805, 0, 0.6187]]}}, "values": {"formation_energy_eV_per_atom": -0.644, "energy_above_hull_meV_per_atom": 93, "cohesive_energy_eV_per_atom": 5.19, "band_gap_eV": 0.0, "states_at_fermi_level_per_eV_per_atom": 0.66, "unenhanced_sommerfeld_coefficient_mJ_per_K2_per_mol_of_atoms": 1.55, "density_g_per_cm3": 4.51, "volume_Å3_per_atom": 15.1, "magnetic_order": "antiferromagnetic", "kind_of_order_is_decided_in_this_method": true, "net_moment_μB_per_formula_unit": 0.0, "dimensions_of_bonding": 3, "is_polar": false, "nearest_neighbours_Å": {"Fe–Si": 2.23, "Ti–Si": 2.65, "Sc–Si": 2.68}, "neighbours": {"Sc": "7 Si at 2.68 to 3.03 Å, 4 Fe (2 at 2.78, 1 at 2.81 and 1 at 2.86 Å), 1 Sc at 3.27 Å and 4 Ti (1 at 3.31, 2 at 3.33 and 1 at 3.41 Å)", "Ti": "6 Si at 2.65 to 2.80 Å, 3 Ti (1 at 2.93 and 2 at 3.41 Å), 2 Fe at 3.07 Å and 4 Sc (1 at 3.31, 2 at 3.33 and 1 at 3.41 Å)", "Fe": "4 Si (2 at 2.23, 1 at 2.30 and 1 at 2.34 Å), 4 Sc (2 at 2.78, 1 at 2.81 and 1 at 2.86 Å), 2 Fe at 2.93 Å and 2 Ti at 3.07 Å", "Si1": "3 Fe (2 at 2.23 and 1 at 2.30 Å), 1 Si at 2.49 Å, 1 Ti at 2.65 Å and 5 Sc (2 at 2.82, 2 at 2.86 and 1 at 3.03 Å)", "Si2": "1 Fe at 2.34 Å, 1 Si at 2.40 Å, 5 Ti (2 at 2.67, 2 at 2.78 and 1 at 2.80 Å) and 2 Sc at 2.68 Å"}, "lowest_mixture_of_other_formulas": [{"formula": "TiFeSi", "space_group": "P-62m", "share_of_atoms": 0.6, "formation_energy_eV_per_atom": -0.649, "structure_is_from": "the Materials Project"}, {"formula": "ScSi", "space_group": "Cmcm", "share_of_atoms": 0.4, "formation_energy_eV_per_atom": -0.87, "structure_is_from": "the Materials Project"}], "energy_above_that_mixture_meV_per_atom": 93}, "notes_on_the_results": {"notes": ["The formation energy is relative to hcp Sc (ferromagnetic in r²SCAN, unlike the real metal; the moments lower that metal by about 40 meV per Sc atom), ω-Ti (lower in r²SCAN than its usual form), ferromagnetic bcc Fe and diamond Si."]}, "run_times": {"relaxation_and_ground_state": ["The learned potential PET-OMat, first guess at the structure, which DFT may not use (10 atoms): 9 s on 4 vCPUs (AMD EPYC).", "r²SCAN single point, 5 runs (10 atoms): from 10 s (240 k-points, light settings) to 16 s (72 k-points, spin-polarised) on 4 vCPUs (AMD EPYC), summing to 61 s.", "r²SCAN single point, 22 runs: from 6 s (10 atoms, 240 k-points, spin-polarised, light settings) to 43 s (20 atoms, 120 k-points, spin-polarised, light settings) on 16 vCPUs, summing to 6.8 min.", "r²SCAN relaxation, 8 runs (10 atoms, spin-polarised): from 26 s (240 k-points, 10 steps) to 70 s (240 k-points, 11 steps) on 16 vCPUs, summing to 5.4 min.", "r²SCAN single point with band energies (10 atoms, 675 k-points, bands at 432 k-points, spin-polarised): 87 s on 16 vCPUs (Intel Xeon).", "Together these used 3.7 vCPU-hours."]}}